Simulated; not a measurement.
{"film": "hydrogenated amorphous silicon carbide (SiC:H) with 42% H", "guest": "Os", "charge": "0", "method": "Plane-wave PAW DFT in our DFT code, at Γ, in fixed periodic cells with one added atom of the guest. Many starts were proposed by a learned potential, and r²SCAN found every structure here, with a cutoff of 330 eV, coarse grids and a held total spin. Energies are single points at those structures, with a free spin and the program's search for lower electronic states, in r²SCAN, r²SCAN+rVV10 and PBEsol at 570 eV, and in HSE06 and DD-PBE0 at 510 eV. (The cutoffs are smooth, and the program's warnings quote their upper ends, 10% higher.) Another method may prefer another site, spin or path than r²SCAN's. DD-PBE0 is PBE0 with 1/ε∞ of exact exchange, here 0.24. A full shell with a wide gap was tested for a magnetic state only in r²SCAN. There is no spin–orbit coupling, and no thermal or zero-point term. A cell's highest filled and lowest empty Kohn–Sham levels are given where they lie at the guest, shifted for its images, which can put them outside the gap.", "cells": "The film is modelled by 5 periodic cells, with no surface, which were chosen from 12 for a low energy and a wide gap. Each was built from chosen groups, with no dangling bond, by Wooten, Winer and Weaire's bond switching on our own rough springs, at a chosen 1.95 g/cm³, so its chemistry is assumed, and a deposited film has more defects. The learned potential PET-MAD-S 1.6 then relaxed each, with or without a brief anneal, and kept whichever of 70 or more local disturbances lowered it, and r²SCAN+rVV10 relaxed it to zero stress. This record uses 3 of them.", "check_against_measurements": "This film and charge haven't been checked. In the method's main check, which it missed, singly charged ions' barriers in SiO₂ and As₂Se₃ were about a quarter too low. Six looser comparisons were from 56% too low to 31% too high, and four disputed or doubtful measurements were missed by factors of 2 to 9.", "known_errors": "Cells' barriers scatter by a median 21% of their mean. A missed chain leaves a barrier too high, and a missed site too low. Searched twice as hard from another seed, 11 barriers under 2.8 eV moved by a mean of 7% (37% at worst). Higher ones are usually too high: 11 moved by a mean of 12% (39% at worst), mostly downwards. The RPA, at r²SCAN's structures, differed from 113 full shells' barriers by a mean of 4%, and VASP's r²SCAN from 14 barriers by 1%. In cells four times as large, 9 barriers at charge +1 moved by a mean of 1.4%, and 3 other saddles weren't found again. Real films have rarer and deeper traps, and other defects, than a few small cells do.", "film_alone": {"atoms_in_a_cell": {"Si": 40, "C": 44, "H": 60}, "density_g_per_cm3": 1.98, "r²SCAN_permittivity_at_Γ_as_a_median_of_three_cells": {"static": 5.76, "optical": 4.25}, "gap_at_Γ_eV": {"r²SCAN": 3.09, "r²SCAN+rVV10": 3.06, "PBEsol": 2.67, "HSE06": 3.7, "DD-PBE0": 4.37}}, "definitions": "A cell's barrier is the highest top on the lowest chain of hops found that takes the guest from its lowest site to a site at least 10 Å away, and counts from the lowest site. The search, in r²SCAN, pulled the guest from the low sites in many directions, ran elastic bands between some of them, converged the saddles that mattered, and relaxed to both sides of each. The other methods were run only at the first site and r²SCAN's one or two highest tops, so they can miss their own highest. It's that atom's own barrier, with no field and no other defect. The charge is the whole cell's, and the barrier has no correction for its images. The film's strain energy is that of its atoms as they stand, with the guest taken away, over the untouched film. Its lasting change compares the last site with the first, each emptied and relaxed. Two of the film's atoms count as bonded up to 0.33 Å over their covalent radii's sum, unless both are Si, Ge, B or P and they share two or more N, O or C neighbours. A bond is listed as broken or made only if their distance also changes by over 0.5 Å, and a metal's contacts with metals, Si or Ge aren't listed.", "this_charge's_mean_energy_over_the_stablest_at_mid-gap_eV": {"r²SCAN": 0.0, "HSE06": 0.0}, "mean_barrier_eV": {"r²SCAN": 5.71, "r²SCAN+rVV10": 5.68, "PBEsol": 5.35, "HSE06": 5.79, "DD-PBE0": 5.8}, "methods_spread_percent_of_r²SCAN's": 8, "methods_agree_on_the_cells'_order": true, "rates": {"about": "log₁₀ of the rate a second of such a move, from each method's mean barrier, with an assumed prefactor of 10¹³ a second, no field, and the film and the charge unchanged. An error of 0.2 eV is 1.5 powers of ten at 400 °C.", "100 °C": {"r²SCAN": -64.1, "r²SCAN+rVV10": -63.7, "PBEsol": -59.3, "HSE06": -65.2, "DD-PBE0": -65.3, "r²SCAN's_slowest_and_fastest_cells": [-78.1, -47.2]}, "400 °C": {"r²SCAN": -29.7, "r²SCAN+rVV10": -29.5, "PBEsol": -27.1, "HSE06": -30.3, "DD-PBE0": -30.4, "r²SCAN's_slowest_and_fastest_cells": [-37.5, -20.4]}}, "by_cell": {"cell 1": {"search": "11 paths that a learned potential proposed, 321 pulls (123 of them drawing together atoms of the film that had lost a bond) and 20 bands met 276 sites and 48 converged saddles, in 24,087 force calls, of which the last 7,977 gained little or nothing.", "barrier_eV": {"r²SCAN": 5.91, "r²SCAN+rVV10": 5.9, "PBEsol": 5.68, "HSE06": 6.04, "DD-PBE0": 6.04}, "r²SCAN": {"lowest_site": {"film's_bonds_changed": {"broken": {"Si–H": 2}}, "neighbours_Å": "H 1.60, H 1.69, H 2.05, Si 2.25, Si 2.33, C 2.37, Si 2.38", "cell's_moment_μB": 0, "lowest_empty_level": {"over_the_film's_valence_edge_eV": 2.1, "share_on_the_guest": 0.18}, "film's_strain_energy_eV": 6.13, "atoms_within_3.6_Å_of_the_guest_xyz": "H 1.47 -0.45 0.46; H -0.16 -0.09 1.68; H -0.15 -2.00 0.44; Si 0.82 -0.74 -1.95; Si 0.55 2.26 -0.03; C -2.18 0.82 -0.41; Si -0.93 1.29 -1.76; H -2.04 1.31 0.56; H 2.76 0.28 1.16; Si -2.95 -0.89 -0.28; C -0.50 -3.06 0.49; H -1.17 2.54 1.76; C -0.23 3.07 1.61; C -0.30 3.04 -1.68"}, "highest_top": {"distance_from_the_lowest_site_Å": 2.7, "film's_bonds_changed_since_then": {"broken": {"C–H": 1}, "made": {"Si–H": 1, "Si–C": 1}}, "neighbours_Å": "H 1.59, H 1.60, H 1.98, H 2.04, C 2.16, H 2.26", "cell's_moment_μB": 0, "highest_filled_level": {"over_the_film's_valence_edge_eV": 1.87, "share_on_the_guest": 0.57}, "film's_strain_energy_eV": 8.51, "atoms_within_3.6_Å_of_the_guest_xyz": "H 0.04 0.17 1.58; H -1.14 1.12 0.05; H 0.17 -1.69 1.01; H -0.57 0.12 -1.95; C 1.29 1.68 -0.46; H -2.00 -0.72 -0.77; H -1.70 -0.86 1.89; H 1.21 2.39 0.38; C 0.27 -2.70 0.44; H 2.37 -1.20 -1.03; H 2.52 -1.15 0.72; H 1.85 -0.21 2.18; H 1.27 -2.71 0.01; Si -0.91 -2.80 -1.01; C 2.99 -0.84 -0.21; C -2.45 -1.77 -0.83; H 0.34 -1.55 -2.72; Si 3.07 1.02 -0.30; Si -1.17 0.78 -3.18; C 1.55 -0.60 3.14; H 1.16 -1.61 3.00"}, "hops": [{"top_eV": 5.91, "top_is": "the highest point of a pull or a band, as no saddle converged", "neighbours_at_the_top_Å": "H 1.59, H 1.60, H 1.98, H 2.04, C 2.16, H 2.26", "next_site_eV": 2.0, "neighbours_there_Å": "H 1.58, H 1.61, H 1.86, C 2.04, Si 2.38", "guest_moves_Å": 1.8, "film's_largest_move_Å": 3.3, "lesser_sites_passed": 2}, {"top_eV": 5.65, "neighbours_at_the_top_Å": "H 1.61, H 1.62, H 1.90, H 2.04, C 2.09, H 2.13, C 2.43", "next_site_eV": 2.3, "neighbours_there_Å": "H 1.58, H 1.58, H 2.10, C 2.12, Si 2.30", "guest_moves_Å": 4.7, "film's_largest_move_Å": 2.6, "lesser_sites_passed": 4}, {"top_eV": 5.45, "top_is": "the highest point of a pull or a band, as no saddle converged", "neighbours_at_the_top_Å": "H 1.61, H 1.62, H 1.74, H 2.11, Si 2.22, C 2.22, H 2.31, C 2.43", "next_site_eV": 1.32, "neighbours_there_Å": "H 1.57, H 1.60, H 1.80, C 2.21, H 2.23, C 2.33, Si 2.54", "guest_moves_Å": 2.9, "film's_largest_move_Å": 5.3, "lesser_sites_passed": 5}, {"top_eV": 5.25, "top_is": "the highest point of a pull or a band, as no saddle converged", "neighbours_at_the_top_Å": "H 1.58, H 1.80, H 1.93, C 2.24, C 2.33, Si 2.40", "next_site_eV": 1.04, "neighbours_there_Å": "H 1.58, H 1.60, H 1.80, H 1.93, C 2.23, C 2.30, Si 2.59", "guest_moves_Å": 0.3, "film's_largest_move_Å": 2.5, "lesser_sites_passed": 1}, {"top_eV": 4.09, "neighbours_at_the_top_Å": "H 1.59, H 1.60, C 2.11, Si 2.23, Si 2.43, C 2.49", "next_site_eV": 1.18, "neighbours_there_Å": "H 1.60, H 1.66, C 1.89, C 2.28, Si 2.37, Si 2.37", "guest_moves_Å": 1.8, "film's_largest_move_Å": 2.4, "lesser_sites_passed": 1}, {"top_eV": 4.58, "neighbours_at_the_top_Å": "H 1.71, H 1.73, H 1.76, C 2.17, C 2.32, Si 2.38", "next_site_eV": 4.44, "neighbours_there_Å": "H 1.62, H 1.72, H 1.82, C 2.14, C 2.37, Si 2.38, Si 2.42", "guest_moves_Å": 1.3, "film's_largest_move_Å": 2.1}], "film's_bonds_changed_at_the_end": {"broken": {"Si–H": 2, "Si–C": 2, "C–H": 4}, "made": {"Si–C": 1, "Si–H": 4, "C–H": 3}}, "lasting_change_in_the_film_eV": 2.26}}, "cell 2": {"search": "6 paths that a learned potential proposed, 539 pulls (231 of them drawing together atoms of the film that had lost a bond) and 19 bands met 315 sites and 63 converged saddles, in 32,059 force calls, of which the last 2,717 gained little or nothing.", "barrier_eV": {"r²SCAN": 4.46, "r²SCAN+rVV10": 4.46, "PBEsol": 4.36, "HSE06": 4.55, "DD-PBE0": 4.55}, "r²SCAN": {"lowest_site": {"film's_bonds_changed": {"broken": {"Si–C": 2, "Si–Si": 1, "C–H": 1}, "made": {"Si–C": 2}}, "neighbours_Å": "H 1.61, H 1.66, C 2.19, Si 2.33, Si 2.38, C 2.44, Si 2.60", "cell's_moment_μB": 0, "lowest_empty_level": {"over_the_film's_valence_edge_eV": 2.3, "share_on_the_guest": 0.22}, "film's_strain_energy_eV": 4.91, "atoms_within_3.6_Å_of_the_guest_xyz": "H 0.70 -1.06 -1.00; H 0.22 0.91 -1.36; C -0.07 -1.41 1.68; Si -2.20 0.36 0.66; Si -0.47 2.31 -0.14; Si -1.30 -1.23 -1.57; C -1.04 1.54 1.57; Si 0.04 0.20 2.59; H 2.53 -0.57 -0.18; H 2.36 1.07 0.40; C 3.01 0.41 -0.21; H 1.70 0.72 -2.66; H 0.52 3.32 0.24; C -2.09 -0.11 -2.86; Si -1.57 -2.52 1.95; C -2.91 -1.88 -0.82"}, "highest_top": {"distance_from_the_lowest_site_Å": 8.2, "film's_bonds_changed_since_then": {"broken": {"Si–C": 2, "Si–H": 2, "C–H": 1}, "made": {"Si–C": 2, "Si–Si": 1, "C–H": 2}}, "neighbours_Å": "H 1.55, H 1.56, H 2.06, Si 2.26", "cell's_moment_μB": 0, "highest_filled_level": {"over_the_film's_valence_edge_eV": 0.31, "share_on_the_guest": 0.61}, "lowest_empty_level": {"over_the_film's_valence_edge_eV": 1.9, "share_on_the_guest": 0.31}, "film's_strain_energy_eV": 6.35, "atoms_within_3.6_Å_of_the_guest_xyz": "H 0.89 0.81 -0.98; H 1.21 0.70 0.69; H -1.09 -1.53 -0.85; Si -1.16 1.75 -0.82; H 0.49 0.06 2.45; H 0.43 -2.78 0.49; H 0.59 -0.31 -2.79; C -2.18 -1.82 -0.90; H 2.65 -1.39 -0.24; Si -1.13 2.33 1.86; H -2.51 -2.00 0.13; H 2.74 -0.55 -1.76; C -0.84 3.29 0.29; C 0.15 -0.31 3.42; C -0.53 2.23 -2.57; C -3.10 1.22 -0.91; H 1.75 1.98 2.26; H -1.09 -2.52 2.22; Si -0.38 0.60 -3.48"}, "hops": [{"top_eV": 2.48, "neighbours_at_the_top_Å": "H 1.75, H 1.90, Si 2.23, Si 2.32, H 2.33, C 2.63", "next_site_eV": 0.88, "neighbours_there_Å": "H 1.61, H 1.64, Si 2.27, Si 2.46, Si 2.47, C 2.64, C 2.67, Si 2.89, Si 2.93", "guest_moves_Å": 1.9, "film's_largest_move_Å": 1.6, "lesser_sites_passed": 1}, {"top_eV": 3.99, "neighbours_at_the_top_Å": "H 1.55, H 1.61, Si 2.34, Si 2.46, Si 2.49, C 2.54, C 2.71, Si 2.90", "next_site_eV": 2.61, "neighbours_there_Å": "H 1.54, H 1.61, Si 2.27, Si 2.34, C 2.49", "guest_moves_Å": 0.5, "film's_largest_move_Å": 1.9, "lesser_sites_passed": 2}, {"top_eV": 3.54, "neighbours_at_the_top_Å": "H 1.57, H 1.74, Si 2.18, Si 2.39, C 2.46", "next_site_eV": 2.18, "neighbours_there_Å": "H 1.57, H 1.58, Si 2.28, H 2.28, Si 2.41, C 2.67", "guest_moves_Å": 3.6, "film's_largest_move_Å": 1.9, "lesser_sites_passed": 4}, {"top_eV": 3.2, "neighbours_at_the_top_Å": "H 1.59, H 1.59, H 1.61, C 2.10, H 2.10", "next_site_eV": 2.26, "neighbours_there_Å": "H 1.59, H 1.60, H 1.63, C 2.11, H 2.18, Si 2.34, Si 2.50", "guest_moves_Å": 0.6, "film's_largest_move_Å": 2.3, "lesser_sites_passed": 1}, {"top_eV": 4.44, "neighbours_at_the_top_Å": "H 1.56, H 1.68, H 1.84, C 2.07", "next_site_eV": 2.77, "neighbours_there_Å": "H 1.57, H 1.60, H 2.11, H 2.21, Si 2.27, Si 2.41, C 2.55", "guest_moves_Å": 2.7, "film's_largest_move_Å": 2.4, "lesser_sites_passed": 4}, {"top_eV": 4.46, "top_is": "the highest point of a pull or a band, as no saddle converged", "neighbours_at_the_top_Å": "H 1.55, H 1.56, H 2.06, Si 2.26", "next_site_eV": 2.0, "neighbours_there_Å": "H 1.60, H 1.62, C 2.13, Si 2.21, Si 2.29, C 2.56", "guest_moves_Å": 4.2, "film's_largest_move_Å": 2.3, "lesser_sites_passed": 12}], "film's_bonds_changed_at_the_end": {"broken": {"Si–C": 3, "Si–H": 3, "C–H": 1}, "made": {"Si–C": 2, "Si–Si": 1, "Si–H": 2, "C–H": 2}}, "lasting_change_in_the_film_eV": -0.78}}, "cell 3": {"search": "7 paths that a learned potential proposed, 163 pulls (53 of them drawing together atoms of the film that had lost a bond) and 10 bands met 174 sites and 31 converged saddles, in 13,336 force calls, of which the last 7,846 gained little or nothing.", "barrier_eV": {"r²SCAN": 6.75, "r²SCAN+rVV10": 6.69, "PBEsol": 6.02, "HSE06": 6.78, "DD-PBE0": 6.79}, "r²SCAN": {"lowest_site": {"film's_bonds_changed": {"broken": {"Si–H": 2}}, "neighbours_Å": "H 1.60, H 1.65, H 1.69, H 2.02, H 2.16, Si 2.39", "cell's_moment_μB": 0, "lowest_empty_level": {"over_the_film's_valence_edge_eV": 2.31, "share_on_the_guest": 0.22}, "film's_strain_energy_eV": 5.82, "atoms_within_3.6_Å_of_the_guest_xyz": "H -0.32 0.95 -1.24; H 1.62 -0.28 -0.10; H -1.66 -0.09 -0.30; H -0.52 -1.27 1.48; H 0.62 -1.50 -1.43; Si 0.30 1.47 1.86; Si 1.04 2.12 -0.38; Si -2.10 0.47 1.33; H -1.15 -1.90 -1.27; C -0.14 -2.30 -1.32; C 0.15 -2.14 1.76; H 1.15 -1.74 1.95; H 3.03 -0.07 1.17; C 0.02 3.12 1.03; Si 0.34 -3.32 0.25; C -1.23 1.18 2.89; H 2.25 -0.57 -2.50; H -2.61 0.97 -1.99; H -0.58 1.66 -3.06; H -2.60 -2.02 1.44"}, "highest_top": {"distance_from_the_lowest_site_Å": 10.2, "film's_bonds_changed_since_then": {"broken": {"Si–H": 1, "C–H": 1}, "made": {"Si–H": 1}}, "neighbours_Å": "H 1.57, H 1.58, H 1.61, H 1.67, C 2.35, C 2.53, C 2.57, Si 2.59, Si 2.73", "cell's_moment_μB": 0, "film's_strain_energy_eV": 10.56, "atoms_within_3.6_Å_of_the_guest_xyz": "H -0.89 -1.28 0.19; H 0.32 -1.35 -0.76; H 1.55 -0.39 -0.20; H 0.48 -0.82 1.37; C -2.08 0.51 -0.96; C 0.49 0.91 -2.31; C 0.09 2.57 0.02; Si -0.88 1.87 -1.56; H -2.05 -0.41 -1.55; Si -0.26 1.92 1.93; Si -0.73 -0.81 2.55; Si 2.64 0.84 0.83; H 0.16 0.10 -2.97; C -1.92 0.49 2.23; Si -2.96 0.41 0.71; H 2.43 -0.61 1.84; H -0.91 -2.45 -1.91; C 1.63 1.74 2.25; H 0.44 -3.29 0.09; Si 2.11 2.65 -0.36; H -2.98 1.03 -1.34"}, "hops": [{"top_eV": 3.27, "neighbours_at_the_top_Å": "H 1.57, H 2.17, C 2.17, H 2.23, Si 2.27, Si 2.31", "next_site_eV": 1.09, "neighbours_there_Å": "H 1.60, H 1.95, Si 2.28, Si 2.30, Si 2.32", "guest_moves_Å": 3.9, "film's_largest_move_Å": 1.6, "lesser_sites_passed": 9}, {"top_eV": 3.17, "neighbours_at_the_top_Å": "H 1.57, C 2.07, H 2.24, Si 2.37, Si 2.43", "next_site_eV": 2.41, "neighbours_there_Å": "H 1.57, H 1.75, C 2.14, Si 2.32", "guest_moves_Å": 2.1, "film's_largest_move_Å": 2.2, "lesser_sites_passed": 1}, {"top_eV": 3.38, "neighbours_at_the_top_Å": "H 1.56, H 1.57, H 1.96, H 2.12, Si 2.18, H 2.24", "next_site_eV": 2.27, "neighbours_there_Å": "H 1.59, H 1.59, H 1.86, H 1.98, Si 2.16", "guest_moves_Å": 2.0, "film's_largest_move_Å": 1.7, "lesser_sites_passed": 1}, {"top_eV": 5.33, "top_is": "the highest point of a pull or a band, as no saddle converged", "neighbours_at_the_top_Å": "H 1.49, H 1.59, H 1.62, C 1.96, H 2.28", "next_site_eV": 2.56, "neighbours_there_Å": "H 1.56, H 1.58, H 1.73, H 1.97, H 2.05, C 2.08", "guest_moves_Å": 0.3, "film's_largest_move_Å": 2.5}, {"top_eV": 5.18, "neighbours_at_the_top_Å": "H 1.58, H 1.59, H 1.77, C 1.97", "next_site_eV": 3.45, "neighbours_there_Å": "H 1.58, H 1.59, H 1.64, C 2.02, Si 2.33, Si 2.82", "guest_moves_Å": 2.7, "film's_largest_move_Å": 2.6}, {"top_eV": 6.75, "top_is": "the highest point of a pull or a band, as no saddle converged", "neighbours_at_the_top_Å": "H 1.57, H 1.58, H 1.61, H 1.67, C 2.35, C 2.53, C 2.57, Si 2.59, Si 2.73", "next_site_eV": 4.44, "neighbours_there_Å": "H 1.58, H 1.59, H 1.61, H 1.88, H 2.08, Si 2.28, C 2.48", "guest_moves_Å": 2.7, "film's_largest_move_Å": 2.8}], "film's_bonds_changed_at_the_end": {"broken": {"Si–H": 1, "Si–Si": 1, "C–H": 1}, "made": {"Si–H": 2, "Si–C": 1}}, "lasting_change_in_the_film_eV": 2.66}}}, "doubts": ["Some of these results are doubtful; see the notes after them."], "notes_on_the_results": {"doubts": ["The highest top in cell 1 is the highest point of a pull or a band, as no saddle converged, so it's rough.", "In cell 1 the guest leaves the film damaged, so a lower way probably exists, which may be a collective one.", "The highest top in cell 2 is the highest point of a pull or a band, as no saddle converged, so it's rough.", "The highest top in cell 3 is the highest point of a pull or a band, as no saddle converged, so it's rough.", "In cell 3 the guest leaves the film damaged, so a lower way probably exists, which may be a collective one."]}, "run_times": ["further relaxations at one charge, in r²SCAN at the searches' cutoff, in our DFT code, 3 runs (145 atoms): 76 to 101 s each on one H100.", "a stretch of the search for hops, in r²SCAN at the searches' cutoff, in our DFT code, 6 runs (145 atoms): 285 to 2,923 s each on one H100.", "searches for saddles and their ends with a learned potential, and not DFT, 6 runs (145 atoms): 516 to 778 s each on one shared H100.", "saddles from proposed paths, in r²SCAN at the searches' cutoff, in our DFT code, 3 runs (145 atoms): 192 to 271 s each on one H100.", "bands that could complete a lower chain, in r²SCAN at the searches' cutoff, in our DFT code, 3 runs (145 atoms): 104 to 123 s each on one H100.", "single points in r²SCAN, with the search for lower states, in our DFT code, 12 runs (144 to 145 atoms): 51 to 935 s each on 8 vCPUs (AMD EPYC 9755).", "single points in r²SCAN, then r²SCAN+rVV10, then PBEsol, with the search for lower states, in our DFT code, 7 runs (145 atoms): 162 to 287 s each on 8 vCPUs (AMD EPYC 9755).", "single points in HSE06, then DD-PBE0, with the search for lower states, in our DFT code, 7 runs (145 atoms): 26 to 41 s each on one H100.", "relaxations of the film with the guest taken out, in r²SCAN at the searches' cutoff, in our DFT code, 3 runs (144 atoms): 284 to 514 s each on 4 vCPUs (AMD EPYC 9755)."]}